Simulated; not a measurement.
{"series": "Ga through openings in monolayer 1T-HfSe₂", "what_changes": "the opening", "about": "These values are gathered from the members' own records, and the series may have further members that aren't given here. A pair of members is compared in the methods that have both. The methods disagree on it if two put it in opposite orders, each by more than any stated margin, and it's otherwise too close to tell if one is within that margin. Signs are counted likewise. A percentage is null where the mean size is within the margin. Agreement between methods doesn't show that they're right.", "quantities": [{"quantity": "the barrier for one neutral atom to pass through, from where it lands on the upper face (0 where it falls into the opening; a low one can hide a deep trap, as it leaves out the energy to get away), in eV", "methods_and_checks": ["Plane-wave PAW DFT in our DFT code, on a neutral, free-standing sheet. r²SCAN+rVV10 (in TaS₂ and NbS₂, rev-vdW-DF2) relaxed the minima and paths, which the learned potential PET-MAD-S 1.6 proposed, and the other functionals are single points at its structures. The barriers are unchecked, as we found no measured one for a metal's passage through a known opening. Against related measurements, mostly on supported sheets or bulk crystals, r²SCAN+rVV10 missed two of our marks. Taking a top under the free atom's energy plus 0.3 eV as passable, it gave 4 of 5 reported outcomes (3 of them inferred with DFT's help), but not the only one that was blocked, Au at bilayer silica. For K on graphene it gave a binding 46% (0.46 eV) stronger, and a height just over 7% lower, than those on graphite, against marks of 25% and 7%. It met our marks on 6 bond lengths in graphene's holes (1.2% off on average; 4 are EXAFS fits of N-doped carbon powders) and on adatoms' sites and magnetism (5 of 6 right, but not Co's site). The search can miss a lower path or minimum. A second one, with other random starts and twice the effort, moved 5 of 58 random cases' barriers by over 0.1 eV: one down by 0.4 eV (53%), and four up by 8 to 14%. Another learned potential led DFT to a barrier over 0.1 eV lower in 2 of 27 (by 4 to 5%), and to such a deeper minimum in 1 of 28 (by 7% of its binding). Cells about twice as large moved 10 barriers by 0.05 eV on average (1.5% of their mean, but 45% of the smallest), and their binding energies by up to 7%, though the cases that depend most on the k-mesh weren't among them. In 4 cases VASP, on the same structures, differed by up to 0.02 eV in the barrier (at most 8%) and up to 0.13 eV in the binding energy (29% of that one)."], "members": [{"member": "no defect", "note": "The finer k-mesh moved r²SCAN+rVV10's barrier from 2.93 to 3.56 eV, so it probably depends on the cell's size too. On that mesh the guest leaves a band partly filled, which at this coverage costs an energy that a lone atom wouldn't pay.", "r²SCAN+rVV10": 3.56, "HSE06+rVV10": 3.58, "rev-vdW-DF2": 3.27, "RPBE": 3.41}, {"member": "one Se vacancy in the upper face", "note": "In r²SCAN+rVV10 the cell's moment is 3 μB at the upper landing and 1 at the top, so the barrier assumes that the spin changes freely on the way.", "r²SCAN+rVV10": 2.1, "HSE06+rVV10": 2.03, "rev-vdW-DF2": 2.14, "RPBE": 2.09}, {"member": "two Se vacancies, one in each face and as close as they can be", "note": "In r²SCAN+rVV10 the cell's moment is 3 μB at the upper landing and 1 at the top, so the barrier assumes that the spin changes freely on the way. In r²SCAN+rVV10 the opening holds the atom 0.5 eV more tightly than the perfect sheet does, so getting away costs more than passing. The finer k-mesh moved r²SCAN+rVV10's barrier from 0.19 to 0.14 eV, so it probably depends on the cell's size too. On that mesh the guest leaves a band partly filled, which at this coverage costs an energy that a lone atom wouldn't pay. ", "r²SCAN+rVV10": 0.14, "HSE06+rVV10": 0.09, "rev-vdW-DF2": 0.24, "RPBE": 0.42}], "agreement": {"margin": 0.1, "all methods": {"on_each_member's_sign": {"agree": 2, "disagree": 0}, "on_each_pair's_order": {"disagree": 0}}, "HSE06+rVV10 against r²SCAN+rVV10": {"on_each_member's_sign": {"agree": 2, "disagree": 0}, "on_each_pair's_order": {"disagree": 0}, "mean_difference": -0.0333, "mean_absolute_difference_as_percent_of_the_mean_size": 2.4, "mean_absolute_difference_in_changes_between_members_as_percent_of_their_mean_size": 2.6}, "rev-vdW-DF2 against r²SCAN+rVV10": {"on_each_member's_sign": {"disagree": 0}, "on_each_pair's_order": {"disagree": 0}, "mean_difference": -0.05, "mean_absolute_difference_as_percent_of_the_mean_size": 7.4, "mean_absolute_difference_in_changes_between_members_as_percent_of_their_mean_size": 11.4}, "RPBE against r²SCAN+rVV10": {"on_each_member's_sign": {"disagree": 0}, "on_each_pair's_order": {"disagree": 0}, "mean_difference": 0.04, "mean_absolute_difference_as_percent_of_the_mean_size": 7.6, "mean_absolute_difference_in_changes_between_members_as_percent_of_their_mean_size": 12.6}}}, {"quantity": "the atom's binding energy in the deepest minimum that was found at the opening with the sheet's atoms in their places, from the free atom (positive where it binds), in eV", "methods_and_checks": ["Plane-wave PAW DFT in our DFT code, on a neutral, free-standing sheet. r²SCAN+rVV10 (in TaS₂ and NbS₂, rev-vdW-DF2) relaxed the minima and paths, which the learned potential PET-MAD-S 1.6 proposed, and the other functionals are single points at its structures. The barriers are unchecked, as we found no measured one for a metal's passage through a known opening. Against related measurements, mostly on supported sheets or bulk crystals, r²SCAN+rVV10 missed two of our marks. Taking a top under the free atom's energy plus 0.3 eV as passable, it gave 4 of 5 reported outcomes (3 of them inferred with DFT's help), but not the only one that was blocked, Au at bilayer silica. For K on graphene it gave a binding 46% (0.46 eV) stronger, and a height just over 7% lower, than those on graphite, against marks of 25% and 7%. It met our marks on 6 bond lengths in graphene's holes (1.2% off on average; 4 are EXAFS fits of N-doped carbon powders) and on adatoms' sites and magnetism (5 of 6 right, but not Co's site). The search can miss a lower path or minimum. A second one, with other random starts and twice the effort, moved 5 of 58 random cases' barriers by over 0.1 eV: one down by 0.4 eV (53%), and four up by 8 to 14%. Another learned potential led DFT to a barrier over 0.1 eV lower in 2 of 27 (by 4 to 5%), and to such a deeper minimum in 1 of 28 (by 7% of its binding). Cells about twice as large moved 10 barriers by 0.05 eV on average (1.5% of their mean, but 45% of the smallest), and their binding energies by up to 7%, though the cases that depend most on the k-mesh weren't among them. In 4 cases VASP, on the same structures, differed by up to 0.02 eV in the barrier (at most 8%) and up to 0.13 eV in the binding energy (29% of that one)."], "members": [{"member": "no defect", "note": "The finer k-mesh moved r²SCAN+rVV10's barrier from 2.93 to 3.56 eV, so it probably depends on the cell's size too. On that mesh the guest leaves a band partly filled, which at this coverage costs an energy that a lone atom wouldn't pay.", "r²SCAN+rVV10": 2.17, "HSE06+rVV10": 2.2, "rev-vdW-DF2": 2.25, "RPBE": 1.78}, {"member": "one Se vacancy in the upper face", "r²SCAN+rVV10": 2.29, "HSE06+rVV10": 2.32, "rev-vdW-DF2": 2.14, "RPBE": 1.67}, {"member": "two Se vacancies, one in each face and as close as they can be", "note": "The finer k-mesh moved r²SCAN+rVV10's barrier from 0.19 to 0.14 eV, so it probably depends on the cell's size too. On that mesh the guest leaves a band partly filled, which at this coverage costs an energy that a lone atom wouldn't pay. ", "r²SCAN+rVV10": 2.65, "HSE06+rVV10": 2.65, "rev-vdW-DF2": 2.4, "RPBE": 1.89}], "agreement": {"margin": 0.1, "all methods": {"on_each_member's_sign": {"disagree": 0}, "on_each_pair's_order": {"agree": 2}}, "HSE06+rVV10 against r²SCAN+rVV10": {"on_each_member's_sign": {"disagree": 0}, "on_each_pair's_order": {"disagree": 0}, "mean_difference": 0.02, "mean_absolute_difference_as_percent_of_the_mean_size": 0.8, "mean_absolute_difference_in_changes_between_members_as_percent_of_their_mean_size": 6.3}, "rev-vdW-DF2 against r²SCAN+rVV10": {"on_each_member's_sign": {"disagree": 0}, "on_each_pair's_order": {"agree": 2}, "mean_difference": -0.107, "mean_absolute_difference_as_percent_of_the_mean_size": 6.8, "mean_absolute_difference_in_changes_between_members_as_percent_of_their_mean_size": 68.8}, "RPBE against r²SCAN+rVV10": {"on_each_member's_sign": {"disagree": 0}, "on_each_pair's_order": {"agree": 2}, "mean_difference": -0.59, "mean_absolute_difference_as_percent_of_the_mean_size": 24.9, "mean_absolute_difference_in_changes_between_members_as_percent_of_their_mean_size": 77.1}}}]}